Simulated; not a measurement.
{"formula": "SrPt2Zn2", "space_group": "I4/mmm", "property": "optical response and colour of a metal", "method": {"name": "r²SCAN", "program": "dft", "known_error": "In our tests on 21 metals, its reflectance near 633 nm missed the measured one by 4 percentage points in the median, but by 19 to 28 in copper, TiN and AuAl₂, and in an earlier test by 38 in VN."}, "notes": ["The spectrum is that of independent particles, without local fields or spin–orbit coupling. The free electrons' damping isn't calculated, but taken as 0.1 eV. The transitions between bands are smeared by 0.1 eV, and their lifetimes, which would smooth peaks and dips, are left out.", "A reflectance is a flat surface's at normal incidence, and the colour is that of its mirror reflection in daylight. They and ε are means over polarisations. The film is free-standing and has that mean ε, and the sunlight is AM1.5G. The sphere is far smaller than the wavelength, and a value for a range is a mean over photon energy.", "The lowest plasmon is taken as the first energy at which ε₁ rises through zero with an ε₂ under 2, or under 5 if that zero is sharp.", "The remaining notes are on the crystal's structure and ground state.", "Another structure of this formula, one from OQMD in space group I4/mmm too but with its atoms arranged differently, lies 58 meV per atom below the crystal."], "values": {"unscreened_plasma_energy_of_free_electrons_eV": 3.84, "least_unscreened_plasma_energy_over_polarisations_eV": 3.74, "polarisation_of_plasmon_and_onset": "none, as they are those of the mean ε", "lowest_plasmon_eV": null, "interband_onset_eV": null, "reflectance_percent": {"450 nm": 52, "550 nm": 65, "633 nm": 73, "650 nm": 74}, "permittivity_at_633_nm": {"ε1": -13, "ε2": 14}, "interband_ε2": {"0.5 eV": 50, "0.75 eV": 56, "1 eV": 54, "1.25 eV": 52, "1.5 eV": 32, "2 eV": 13, "3 eV": 7.2, "5 eV": 5.2}, "plasmonic_quality_−ε1/ε2_at_633_nm": 0.97, "colour_CIELAB": {"L*": 84, "a*": 1, "b*": 11, "C*": 12}, "sunlight_absorbed_by_an_opaque_piece_percent": 33, "daylight_through_a_10_nm_film_percent": 32, "width_of_hyperbolic_range_eV": 0.0, "absorption_of_a_small_sphere_in_water_um2_per_um3": {"400 to 700 nm": 25, "700 to 1350 nm": 3.2}, "mean_interband_ε2_from_800_to_2500_nm": 50}, "structure": {"cell": {"a": 4.296, "c": 10.38}, "sites": [["Sr", "2a", 0, 0, 0], ["Pt", "4d", 0, 0.5, 0.25], ["Zn", "4e", 0, 0, 0.3782]], "relaxed_in": "r²SCAN", "starting_structure": "a calculated one from the Alexandria database"}, "ground_state": {"method": "r²SCAN", "program": "dft", "energy_above_hull_meV_per_atom": 72, "magnetic_order": "none"}, "notes_on_the_results": {"notes": ["The free electrons' plasma energy is 3.84 eV (3.9 across c and 3.7 along c). The mean ε₁ first rises through zero at 0.48 eV, but with an ε₂ of 62 that is too damped to count as a plasmon. The mean ε has no plasmon up to 24 eV.", "Up to 8 eV, the mean ε₂ of the transitions between bands has a local peak of 57 at 1.1 eV. It is already over 1 at 0.3 eV, the lowest energy that is looked at, so no onset is given.", "At 633 nm, depending on the polarisation, it reflects 70% across c and 79% along c, a contrast of 9 points.", "Between 0.5 and 5 eV, a small sphere of it in water absorbs with its most prominent peak at 2.46 eV, where its cross-section for each volume is 40 μm² per μm³ and ε is −3.3 + 3.0i for the polarisation that absorbs most. By 5 eV that cross-section has risen further, to 88. The sphere's plasmon needs ε₁ near −3.5 and a small ε₂.", "From 2.78 eV to 5.08 eV, ε₁ is negative for one polarisation and positive for another, and that is the widest of several such stretches. But to count as hyperbolic it has to be larger in size than ε₂ in both, and no such range is 0.05 eV wide. Within that stretch it comes nearest at 3.41 eV, where ε is −6.2 + 7.4i across c and 4.1 + 4.9i along c."]}, "run_times": {"this_property": ["r²SCAN single point with independent-particle optics (5 atoms, 600 k-points, 80 bands, k·p interpolation between the k-points): 57 s on 4 vCPUs (AMD EPYC)."]}}